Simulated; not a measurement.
{"material": "Mo(110) on BeO(11−20) (wurtzite structure)", "family": "metal films on oxides and halides", "design": {"metal": "Mo(110)", "substrate": "BeO(11-20)"}, "interface": "Mo(110) on BeO(11−20) (wurtzite structure)", "metal_structure": "bcc", "model": "A clean film on a clean face, at 0 K. It is strained to a common cell with at least six of its atoms to a layer, and never to a smaller one or a multiple of that, even where the two lattices match, so it usually meets the face at many different sites. The work of adhesion is the work to part them, or twice the metal's surface energy if that is less. The contact angle follows from it by the Young–Dupré equation.", "method": "r²SCAN+rVV10 with PAW at 450 eV, in the DFT code. The learned potential PET-MAD searched for the face's reconstruction and the film's placing, and DFT relaxed the lowest that it found, with the ceramic's lower half held and the film's outer layers rigid. There is no dipole correction. Each material's crystal and surface energy, and an insulator's band edges, were calculated once beforehand, and aren't among this design's timed runs.", "check_against_measurements": {"summary": "The work of adhesion was compared with published wetting, mostly read at second hand (Harding 1970, Ogino 1973, Li 1992, Gladkikh 2015, and others). Nearly all is of liquid drops, whose works were divided by 0.78, the median ratio of the liquids' measured tensions to the calculated surface energies. On 46 pairs, changes were 0.73 J/m² off, against 0.84 for predicting none, but changes of substrate alone were no better than predicting none, and Fe, Co and Ni on silica came out about 1 J/m² too low. So the least change is supported only for a change of metal. A single contact angle, fitted to all pairs, does better, at 0.60. Pairs that reacted in the laboratory were left out, though some are allowed here, such as Ti on MgO. The angle was not scored, and the height and the barrier are unchecked. Three pairs that were found later, on Y₂O₃ and BaTiO₃, were missed by 0.4 to 0.6 J/m², and leave those figures nearly as they are. Only 16 of the listed crystals were compared, so the rest are unchecked, as are films of Sb, Bi and compounds.", "properties": {"work of adhesion": {"bar": "missed, with an error in a change of 0.73 J/m² where at most 0.45 was allowed, and 73% of signs right where 80% were needed", "least_change_taken_as_resolved": "0.8 J/m²"}}, "failed": {"a work of adhesion's change between two substrates": "an error in a change of 0.68 J/m², against a bar of 0.45 and 0.60 for predicting no change"}}, "work_of_adhesion_J_per_m2": 1.17, "work_to_part_J_per_m2": 1.17, "work_to_part_before_sides_relax_J_per_m2": 1.83, "work_to_part_by_PET_MAD_J_per_m2": 0.93, "given_back_as_sides_relax_J_per_m2": {"film": 0.25, "ceramic": 0.41}, "contact_angle_degrees": 131, "metal_surface_energy_J_per_m2": 3.37, "ceramic_surface_energy_mean_of_both_faces_J_per_m2": 1.84, "first_layer_above_highest_ceramic_atom_angstrom": 2.25, "first_layer_to_nearest_ceramic_atom": {"Mo–Be": {"least_angstrom": 2.64, "mean_angstrom": 2.7, "film_atoms": 6, "film_atoms_near_the_least": 6, "near_means_within_angstrom": 0.35}, "Mo–O": {"least_angstrom": 2.24, "mean_angstrom": 2.63, "film_atoms": 6, "film_atoms_near_the_least": 4, "near_means_within_angstrom": 0.35}}, "in_the_top_angstrom_of_a_cell_of_the_bare_face": "2 O and 2 Be", "area_angstrom2": 40.6, "film_principal_strains": [-0.0131, -0.0187], "angle_as_laid_between_film_shortest_in_plane_bond_and_face_shortest_repeat_degrees": 35.4, "k_mesh": [6, 3, 1], "electron_barrier_with_HSE06_edges_eV": 4.96, "ceramic_HSE06_gap_on_its_mesh_eV": 9.63, "barrier_range_over_the_middle_atoms_eV": 0.36, "barrier_definition": "The bulk's HSE06 conduction edge, lined up on the electrostatic potential at the slab's middle atoms, less the slab's r²SCAN+rVV10 Fermi level. The range is the span of those atoms' line-ups. That span is between single sites of a thin, relaxed slab, and isn't the mean's error. In 173 test designs the innermost atoms alone moved the mean by at most about 0.25 eV.", "bulk_HSE06_and_r2SCAN_edges_seconds_on_16_CPUs": 11, "structure_relaxed_by_PET_MAD": {"cell_angstrom": [[0.0, 4.362, 0.0], [-9.307, 0.0, 0.0], [0.0, 0.0, 27.978]], "elements": ["Be", "Be", "O", "O", "Be", "Be", "O", "O", "Be", "Be", "Be", "Be", "O", "O", "O", "O", "Be", "Be", "O", "O", "Be", "Be", "O", "O", "Be", "Be", "Be", "Be", "O", "O", "O", "O", "Be", "Be", "Be", "Be", "O", "O", "O", "O", "Be", "Be", "O", "O", "Be", "Be", "O", "O", "Be", "Be", "Be", "Be", "O", "O", "O", "O", "Mo", "Mo", "Mo", "Mo", "Mo", "Mo", "Mo", "Mo", "Mo", "Mo", "Mo", "Mo", "Mo", "Mo", "Mo", "Mo", "Mo", "Mo", "Mo", "Mo", "Mo", "Mo", "Mo", "Mo"], "positions_angstrom": [[-1.718, 2.07, 5.68], [-6.371, 2.07, 5.68], [-1.571, 0.567, 5.5], [-6.225, 0.567, 5.5], [-2.934, 4.251, 5.682], [-7.588, 4.251, 5.682], [-3.082, 2.748, 5.502], [-7.736, 2.748, 5.502], [-0.76, -0.0, 6.768], [-5.413, -0.0, 6.768], [-3.893, 2.181, 6.768], [-8.547, 2.181, 6.768], [-0.779, 2.714, 6.8], [-5.433, 2.714, 6.8], [-3.874, 0.533, 6.801], [-8.527, 0.533, 6.801], [-1.554, 2.173, 8.177], [-6.208, 2.173, 8.177], [-1.545, 0.528, 8.163], [-6.198, 0.528, 8.163], [-3.098, 4.354, 8.178], [-7.752, 4.354, 8.178], [-3.108, 2.708, 8.164], [-7.762, 2.708, 8.164], [-0.776, 4.357, 9.509], [-5.429, 4.357, 9.509], [-3.878, 2.176, 9.509], [-8.531, 2.176, 9.509], [-0.776, 2.71, 9.509], [-5.429, 2.71, 9.509], [-3.878, 0.528, 9.509], [-8.531, 0.528, 9.509], [-3.123, 4.353, 10.853], [-7.732, 4.357, 10.816], [-1.575, 2.175, 10.815], [-6.184, 2.171, 10.851], [-3.129, 2.708, 10.895], [-7.726, 2.716, 10.843], [-1.581, 0.535, 10.842], [-6.178, 0.528, 10.895], [-3.863, 2.176, 12.293], [-8.554, 2.171, 12.125], [-3.882, 0.534, 12.315], [-8.559, 0.548, 12.136], [-0.754, 4.352, 12.126], [-5.442, 4.358, 12.294], [-0.747, 2.73, 12.135], [-5.425, 2.715, 12.313], [-2.921, 4.318, 13.493], [-7.84, 4.322, 13.418], [-1.466, 2.142, 13.418], [-6.385, 2.136, 13.486], [-2.907, 2.746, 13.523], [-7.846, 2.756, 13.447], [-1.461, 0.577, 13.446], [-6.399, 0.566, 13.523], [-5.409, 2.836, 15.973], [-6.85, 4.98, 15.719], [-8.499, 2.76, 15.555], [-10.116, 4.94, 15.552], [-11.773, 2.803, 15.713], [-3.905, 5.018, 15.971], [-3.868, 2.819, 18.07], [-5.452, 5.0, 18.07], [-7.028, 2.803, 17.956], [-8.548, 4.97, 17.891], [-10.079, 2.789, 17.89], [-11.598, 4.985, 17.954], [-5.435, 2.805, 20.255], [-6.986, 4.986, 20.255], [-8.537, 2.805, 20.255], [-10.088, 4.986, 20.255], [-11.64, 2.805, 20.255], [-3.884, 4.986, 20.255], [-3.884, 2.805, 22.478], [-5.435, 4.986, 22.478], [-6.986, 2.805, 22.478], [-8.537, 4.986, 22.478], [-10.088, 2.805, 22.478], [-11.64, 4.986, 22.478]]}, "structure_relaxed_by_DFT": {"cell_angstrom": [[0.0, 4.362, 0.0], [-9.307, 0.0, 0.0], [0.0, 0.0, 27.978]], "elements": ["Be", "Be", "O", "O", "Be", "Be", "O", "O", "Be", "Be", "Be", "Be", "O", "O", "O", "O", "Be", "Be", "O", "O", "Be", "Be", "O", "O", "Be", "Be", "Be", "Be", "O", "O", "O", "O", "Be", "Be", "Be", "Be", "O", "O", "O", "O", "Be", "Be", "O", "O", "Be", "Be", "O", "O", "Be", "Be", "Be", "Be", "O", "O", "O", "O", "Mo", "Mo", "Mo", "Mo", "Mo", "Mo", "Mo", "Mo", "Mo", "Mo", "Mo", "Mo", "Mo", "Mo", "Mo", "Mo", "Mo", "Mo", "Mo", "Mo", "Mo", "Mo", "Mo", "Mo"], "positions_angstrom": [[-1.718, 2.07, 5.68], [-6.371, 2.07, 5.68], [-1.571, 0.567, 5.5], [-6.225, 0.567, 5.5], [-2.934, 4.251, 5.682], [-7.588, 4.251, 5.682], [-3.082, 2.748, 5.502], [-7.736, 2.748, 5.502], [-0.76, 0.0, 6.768], [-5.413, 0.0, 6.768], [-3.893, 2.181, 6.768], [-8.547, 2.181, 6.768], [-0.779, 2.714, 6.8], [-5.433, 2.714, 6.8], [-3.874, 0.533, 6.801], [-8.527, 0.533, 6.801], [-1.554, 2.173, 8.177], [-6.208, 2.173, 8.177], [-1.545, 0.528, 8.163], [-6.198, 0.528, 8.163], [-3.098, 4.354, 8.178], [-7.752, 4.354, 8.178], [-3.108, 2.708, 8.164], [-7.762, 2.708, 8.164], [-0.776, 4.357, 9.509], [-5.429, 4.357, 9.509], [-3.878, 2.176, 9.509], [-8.531, 2.176, 9.509], [-0.776, 2.71, 9.509], [-5.429, 2.71, 9.509], [-3.878, 0.528, 9.509], [-8.531, 0.528, 9.509], [-3.126, 4.353, 10.872], [-7.73, 4.355, 10.827], [-1.577, 2.174, 10.827], [-6.182, 2.172, 10.872], [-3.129, 2.705, 10.876], [-7.729, 2.709, 10.834], [-1.578, 0.528, 10.834], [-6.178, 0.524, 10.876], [-3.866, 2.172, 12.296], [-8.55, 2.166, 12.141], [-3.879, 0.527, 12.294], [-8.561, 0.538, 12.124], [-0.757, 4.347, 12.141], [-5.442, 4.353, 12.296], [-0.747, 2.719, 12.124], [-5.428, 2.708, 12.294], [-2.94, 4.309, 13.509], [-7.828, 4.306, 13.398], [-1.479, 2.125, 13.399], [-6.367, 2.128, 13.509], [-2.907, 2.737, 13.497], [-7.848, 2.743, 13.454], [-1.459, 0.562, 13.454], [-6.4, 0.555, 13.497], [-5.384, 2.853, 15.931], [-6.845, 5.03, 15.734], [-8.493, 2.795, 15.602], [-10.124, 4.976, 15.602], [-11.772, 2.848, 15.733], [-3.927, 5.034, 15.931], [-3.866, 2.858, 18.042], [-5.446, 5.039, 18.042], [-7.014, 2.834, 17.953], [-8.539, 5.001, 17.901], [-10.079, 2.819, 17.901], [-11.604, 5.016, 17.952], [-5.431, 2.833, 20.223], [-6.982, 5.014, 20.223], [-8.533, 2.833, 20.223], [-10.084, 5.014, 20.223], [-11.636, 2.833, 20.223], [-3.88, 5.014, 20.223], [-3.88, 2.833, 22.446], [-5.431, 5.014, 22.446], [-6.982, 2.833, 22.446], [-8.533, 5.014, 22.446], [-10.084, 2.833, 22.446], [-11.636, 5.014, 22.446]]}, "run_times": ["search of a film's placings with PET-MAD (80 atoms): 40 s on 16 vCPUs (AMD EPYC).", "r²SCAN+rVV10 relaxation of a slab, 5 runs (24 to 80 atoms): 34 to 126 s each on 16 vCPUs (AMD EPYC, Intel Xeon).", "r²SCAN+rVV10 levels of a slab (80 atoms): 53 s on 16 vCPUs (AMD EPYC)."]}